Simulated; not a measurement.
{"formula": "MgMn2Se3", "space_group": "Immm", "property": "Bader charges", "method": {"name": "r²SCAN, with Bader's analysis of the density", "program": "our DFT code", "known_error": "In our tests on over 100 crystals, our DFT code's and VASP's mean charges of an element differed by 0.01 e in the median, and by about 0.3 e at most, in perchlorates, where our DFT code's match a calculation with all the electrons."}, "notes": ["A Bader charge is not an oxidation state: in a salt it's usually smaller, and in an alloy it also counts how the atoms share the space.", "Our own script averages the atoms' charges, and gives any maximum of the density on a bond between two like atoms of a non-metal or metalloid to those atoms.", "The remaining notes are on the crystal's structure and ground state.", "A non-collinear magnetic order, of which none was calculated, may be lower.", "r²SCAN can choose the wrong magnetic order, or give one to a crystal that really has none."], "caution": "The crystal's structure or ground state is in some doubt; see the notes after the results.", "values": {"mean_charges_e": {"Mg": 1.68, "Mn": 1.2, "Se": -1.36}, "mean_basin_volumes_Å3": {"Mg": 6.1, "Mn": 12.4, "Se": 30.0}}, "structure": {"cell": {"a": 3.851, "b": 5.444, "c": 11.544}, "sites": [["Mg", "2a", 0, 0, 0], ["Mn", "4i", 0, 0, 0.3334], ["Se", "2d", 0.5, 0, 0.5], ["Se", "4j", 0.5, 0, 0.1676]], "relaxed_in": "r²SCAN", "starting_structure": "a calculated one from the Alexandria database"}, "ground_state": {"method": "r²SCAN", "program": "our DFT code", "energy_above_hull_meV_per_atom": 36, "magnetic_order": "antiferromagnetic"}, "notes_on_the_results": {"notes": ["The remaining notes are on the crystal's structure and ground state.", "In its magnetic order, a distortion shifts atoms by up to 0.02 Å, which is averaged out in the structure that is given.", "Without a U, the gap in r²SCAN of a compound with moments on an open d shell can be several times too narrow."]}, "run_times": {"this_property": ["Our DFT code, r²SCAN single point with Bader charges (12 atoms, 180 k-points, spin-polarised): 32 s on 16 vCPUs (AMD EPYC)."]}}